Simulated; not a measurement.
{"material": "amorphous Ta₅₄Nb₂₄Zr₂₂ oxide", "family": "optical oxide films and glasses", "design": {"base": "Ta", "second": "Zr", "second_percent": 22, "third": "Nb", "third_percent": 24, "fourth": null, "fourth_percent": 0}, "nominal_atomic_percent": {"Nb": 7.08, "O": 70.5, "Ta": 15.93, "Zr": 6.49}, "method": "The learned potential PET-MAD-S 1.6 cooled 6 melts of about 100 atoms (starting temperature 4000 to 4400 K) at 88 to 97 K/ps, with its pressure corrected to DFT's, to 45% of their starting temperature, and then to 300 K in a few ps. r²SCAN+rVV10 then relaxed each glass's atoms and volume at 0 K. Springs kept the hot anions from pairing. So fast a quench leaves more disorder than a real glass has, and the composition may really crystallise or unmix. VASP then calculated the cells in r²SCAN+rVV10 at one k-point, without spin. A cell counts as relaxed if no force is over 0.15 eV/Å. A learned potential proposes how the ions follow a strain or a field, and directions in which it slides are pinned. That can leave one cell's modulus a fifth too high. The moduli are Voigt's averages, an upper bound. Neighbours are counted within 1.32 times the cation's usual distance to its three nearest anions, and their means are over the cations. The mean bond length averages each kind of bond's median. The formation energy is from the elements' crystals and molecules, whose runs had their own cutoff and k-meshes, with no correction. The electrons' responses are plain r²SCAN's. The spectrum is of independent electrons on a finer mesh, with the empty bands raised by HSE06's shift. Tauc's line is fitted where α is 30,000 to 200,000 per cm, and no gap is given where it ends well below the cells' lowest transitions. The index is at 633 nm, from ε∞ in a finite field, with that spectrum's dispersion.", "check_against_measurements": {"summary": "Against measurements on dense films and bulk glasses of oxides and oxynitrides, this method's mean error, and its root-mean-square error in a change, were: density 1% low and 5% (45 cases); Young's modulus 18% low and 21% (29 cases); index 1% high and 3% (34 cases); dielectric constant κ 3% low and 37% (76 cases); Tauc gap 13% low and 23% (31 cases, and 1 with no value). Over amorphous materials of all sorts, they were 1% high and 2% for 50 bond lengths, and 1% high and 13% for 53 coordination numbers. No formation energy or thermal conductivity was compared.", "properties": {"density": {"bar": "met", "least_change_taken_as_resolved": "12%"}, "Young's modulus": {"bar": "missed, with an error in a change of 21% (23% among films), against a bar of 11% and 64% for predicting no change", "least_change_taken_as_resolved": "26%"}, "refractive index": {"bar": "missed, with an error in a change of 4.1% among films, against a bar of 3.5% and 19% for predicting no change", "least_change_taken_as_resolved": "7%"}, "dielectric constant κ": {"bar": "missed, with an error in a change of 37% (45% among films), against a bar of 15% and 90% for predicting no change", "least_change_taken_as_resolved": "57%"}, "Tauc gap": {"bar": "missed, with an error in a change of 23%, against a bar of 9% and 39% for predicting no change", "least_change_taken_as_resolved": "26%"}, "mean bond length": {"bar": "missed, with an error in a change of 2.7% among films, against a bar of 2% and 22% for predicting no change", "least_change_taken_as_resolved": "4%"}, "mean coordination number": {"bar": "missed, with an error in a change of 13% (15% among films), against a bar of 10% and 69% for predicting no change", "least_change_taken_as_resolved": "17%"}}}, "density_g_per_cm3": {"mean": 6.247, "standard_error": 0.089, "cells": 6}, "youngs_modulus_gpa": {"mean": 93.27, "standard_error": 6.038, "cells": 6}, "refractive_index": {"mean": 2.119, "standard_error": 0.023, "cells": 4}, "static_dielectric_constant": {"mean": 21.67, "standard_error": 1.82, "cells": 4}, "tauc_gap_ev": {"mean": 4.53, "standard_error": 0.044, "cells": 4}, "mean_coordination": {"mean": 5.706, "standard_error": 0.072, "cells": 6}, "mean_bond_length_angstrom": {"mean": 1.997, "standard_error": 0.004, "cells": 6}, "formation_energy_ev_per_atom": {"mean": -3.106, "standard_error": 0.006, "cells": 6}, "reuss_lower_bound_on_youngs_modulus_gpa": 80.911, "neighbours": {"Nb": {"O": {"number": 5.429, "median_distance_angstrom": 1.943}}, "O": {"Nb": {"number": 0.539, "median_distance_angstrom": 1.943}, "Ta": {"number": 1.272, "median_distance_angstrom": 1.962}, "Zr": {"number": 0.577, "median_distance_angstrom": 2.127}}, "Ta": {"O": {"number": 5.604, "median_distance_angstrom": 1.962}}, "Zr": {"O": {"number": 6.256, "median_distance_angstrom": 2.127}}}, "spectrum": {"note": "Near and below the gap it includes the defect states that so fast a quench leaves.", "photon_energy_ev": [3.5, 4.0, 4.5, 5.0, 5.5, 6.0, 6.5, 7.0, 7.5], "epsilon_2": [0.0, 0.0, 0.025, 0.664, 2.557, 4.401, 5.369, 5.624, 5.193]}, "notes_on_the_results": {"remarks": ["HSE06's highest filled and lowest empty levels at Γ, which may be a defect's, lie 4.53, 4.41, 4.48, 4.73 eV apart in the cells. It puts the six levels on each side of the gap 1.07 eV further apart, on average, than r²SCAN does.", "Tauc's line is fitted to the cells' mean r²SCAN spectrum of independent electrons, raised by that much, where α is 30,000 to 200,000 cm⁻¹. α first reaches 10,000 cm⁻¹ at 4.70 eV and 100,000 cm⁻¹ at 5.15 eV.", "The cells' own indices are 2.075, 2.086, 2.174, 2.141, and those cells' mean density is 6.233 g/cm³."]}, "run_times": ["melt and quench on the learned potential PET-MAD-S 1.6 (with VASP's single points, to correct its pressure), 6 runs (98 to 102 atoms): 7,153 to 8,324 s each on 4 vCPUs (AMD EPYC).", "r²SCAN+rVV10 relaxation in VASP, 6 runs (98 to 102 atoms): 404 to 1,402 s each on 16 vCPUs (AMD EPYC, Intel Xeon).", "r²SCAN response to a field in VASP, 4 runs (98 to 102 atoms): 1,533 to 3,661 s each on 16 vCPUs (AMD EPYC, Intel Xeon).", "r²SCAN+rVV10 force constants in VASP, 4 runs (98 to 102 atoms): 626 to 986 s each on 16 vCPUs (AMD EPYC, Intel Xeon).", "r²SCAN+rVV10 elastic constants in VASP, 6 runs (98 to 102 atoms): 795 to 2,036 s each on 16 vCPUs (AMD EPYC, Intel Xeon).", "HSE06 levels in VASP, 4 runs (98 to 102 atoms): 170 to 376 s each on 16 vCPUs (AMD EPYC, Intel Xeon).", "r²SCAN optical spectrum in VASP, 4 runs (98 to 102 atoms): 609 to 1,188 s each on 16 vCPUs (AMD EPYC)."]}